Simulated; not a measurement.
{"formula": "Fe3Co3Ni2", "space_group": "Immm", "property": "electric field gradients and quadrupole couplings", "method": {"name": "r²SCAN", "program": "our DFT code", "known_error": "In our tests on 74 crystals, none a known magnet or with a U, 83 quadrupole couplings lay typically 10% from the measured ones, but small ones can be far off, and in four salts with nearly degenerate d orbitals Fe's Mössbauer splittings were mostly 1.6 to 3 times too large."}, "notes": ["The gradients are for atoms at rest. Vzz is the tensor's principal value of largest size. A coupling is the size of eQVzz/h, for the isotope's tabulated quadrupole moment Q (Stone, IAEA, INDC(NDS)-0833, 2021). A site's number counts its element's sites in the structure's order.", "The gradient at Ni is less sure than the known error says. In our repeats of gradients over 0.3 × 10²¹ V/m² that passed our other checks, our DFT code's and VASP's sizes differed by over a quarter at 17 of 48 sites of Ni and 12 of 44 of Ir, against 4% of all others.", "The gradients are those of the magnetic state, whose order, uneven filling of the orbitals or slight distortion can give a site a gradient or an asymmetry that the structure's symmetry forbids. Where it makes a site's atoms differ, the largest is given. An NQR line leaves out the hyperfine field of that order, which would split it.", "The remaining notes are on the crystal's structure and ground state.", "r²SCAN puts the magnetic metals Cr, Fe and Co too low in energy beside many of their compounds, so one that has been made can seem unstable, most of all where that element is among its competing phases.", "r²SCAN can give a metal moments that are too large, or that the real one lacks, and can choose the wrong order."], "caution": "Some of these results are doubtful; see the notes after them.", "structure": {"cell": {"a": 2.901, "b": 3.95, "c": 15.655}, "sites": [["Fe", "2a", 0, 0, 0], ["Fe", "4j", 0.5, 0, 0.3724], ["Co", "2c", 0.5, 0.5, 0], ["Co", "4j", 0.5, 0, 0.126], ["Ni", "4i", 0, 0, 0.2509]], "relaxed_in": "r²SCAN", "starting_structure": "a calculated one from the Alexandria database"}, "values": {"sites": {"Fe1": {"Vzz_1e21_V_per_m2": -1.0, "asymmetry": 0.21}, "Fe2": {"Vzz_1e21_V_per_m2": -0.64, "asymmetry": 0.82}, "Co1": {"Vzz_1e21_V_per_m2": 1.11, "asymmetry": 0.58, "Vzz_axis": "along a", "isotope": "59Co", "quadrupole_coupling_size_MHz": 11.3, "highest_NQR_line_MHz": 2.34}, "Co2": {"Vzz_1e21_V_per_m2": -0.41, "asymmetry": 0.03, "Vzz_axis": "along c", "isotope": "59Co", "quadrupole_coupling_size_MHz": 4.21, "highest_NQR_line_MHz": 0.902}, "Ni": {"Vzz_1e21_V_per_m2": 1.37, "asymmetry": 0.22, "isotope": "61Ni", "quadrupole_coupling_size_MHz": 5.35, "highest_NQR_line_MHz": 2.7}}}, "ground_state": {"method": "r²SCAN", "program": "our DFT code", "energy_above_hull_meV_per_atom": 38, "magnetic_order": "ferromagnetic"}, "notes_on_the_results": {"notes": ["By Löwdin's projections, Co1's d orbitals hold 7.79 electrons, and dxy + dx²−y² − (dxz + dyz)/2 − dz² is +0.02, with z along the axis of Vzz; Co2's d orbitals hold 7.77 electrons, and dxy + dx²−y² − (dxz + dyz)/2 − dz² is 0.00, with z along the axis of Vzz. These counts move charge from anions to cations, so they compare only between sites with like neighbours, and to about 0.03 electron. A positive imbalance makes Vzz more positive, but uneven p orbitals, which aren't counted, often outweigh it.", "At Fe1, Fe2 and Ni, a coarser mesh of k-points may change the gradient by up to a quarter, or by 0.04 × 10²¹ V/m² where it is small.", "Where the asymmetry is near 1, Vzz's sign and axis say little."]}, "run_times": {"this_property": ["Our DFT code, r²SCAN single point with electric field gradients, 2 runs (8 atoms, spin-polarised): 56 s (2,160 k-points) and 2.2 min (4,480 k-points) on 16 vCPUs (AMD EPYC).", "Our DFT code, r²SCAN single point (8 atoms, 1,200 k-points, spin-polarised): 40 s on 16 vCPUs (AMD EPYC).", "Together these used 61 vCPU-minutes."]}}